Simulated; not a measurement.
{"subject": "Diffusion of one Mo adatom on Al(111) with Ru in a quarter of its top layer", "series": ["Adatoms on Al(111) with Ru in a quarter of its top layer, in which the adatom changes", "Mo adatoms on Al(111), with a solute in a quarter of its top layer, in which the solute changes"], "substrate": "The cell has Al₆₀Ru₄ and one adatom, in 11.28 × 11.28 Å at 60°, and is 22.4 Å high. It was cut from the fcc crystal (a = 3.990 Å in r²SCAN+rVV10), with close-packed rows along x, and its lowest 32 atoms are held. The added element's arrangement is a chosen model, p(2×2), and wasn't compared with others, such as mixed, clustered or misfitted ones. The clean slab was relaxed in each semilocal method, also from one random shake, which found nothing lower by over 0.02 eV. No other reconstruction was tried, whatever the real face does.", "method": {"r²SCAN+rVV10": "Plane-wave PAW in the DFT code, with a cutoff of 450 eV (the middle of a smooth one), 3 × 3 k-points centred on Γ, Gaussian smearing of 0.15 eV extrapolated to zero, and a dipole correction. Spin is collinear, with a free moment. Each site and saddle is converged to 0.03 eV/Å on DFT's own forces, and each saddle's DFT curvature along its path is negative or nearly zero, unless a doubt says otherwise. Forces had an SCF tolerance of 1e-6 eV an atom, which is looser than the default. Each energy had the default, and the program's search for lower electronic states.", "PBEsol": "Converged in the same way at its own lattice constant (+0.6%), with a cutoff of 420 eV. r²SCAN+rVV10's points didn't give its barriers, so it had a search of its own, from those paths.", "RPBE": "Converged in the same way at its own lattice constant (+1.9%), with a cutoff of 420 eV. r²SCAN+rVV10's points didn't give its barriers, so it had a search of its own, from those paths.", "search": "The learned potential PET-MAD-S v1.6.0 and then PET-OMat-S v1.0.0, corrected to this case's 35 r²SCAN+rVV10 points, proposed the structures. From 9 unlike places it found 3 sites and traced 3 paths between sites, and 1 exchange with one surface atom, of which DFT followed the lowest if it came within about 0.6 eV of the hops. Every energy here is DFT's, but which sites a saddle joins, and the stability of each point in other directions, rest on that corrected potential.", "left_out": "The energies have no zero-point or thermal part, and no spin–orbit coupling. The cell is neutral, and the surface has no defects but those named."}, "known_errors": ["No measurement on a strained, capped, alloyed or partly covered metal was compared. Against 87 measured barriers on flat faces, mostly of metals, r²SCAN+rVV10's median error is 26% (0.08 eV), more often too high than too low, which misses our mark of 20%. Between cases that share an adatom or a substrate and differ by over 0.1 eV, it has the right order in 169 of 186 pairs, with a mean error of 47% of the mean difference. The measurements have errors too, and those of different laboratories sometimes differ severalfold. On the 67 that all three have, the median errors are 25% in r²SCAN+rVV10, 26% in PBEsol and 19% in RPBE.", "Against 26 measured adsorption energies of metal atoms, nearly all on metals, r²SCAN+rVV10's median error is 26% (0.53 eV; always guessing the measured median gives 15%), and it binds too strongly in 21. That misses our mark of 10%.", "A harder search from other starts, begun on another potential, was made for 24 random cases of this sort. It changed none of 31 barriers by over 0.03 eV, and 2 more had a value in only one of the searches. Rearranged structures are only met by chance, and it met one over 0.1 eV below the usual search's lowest in 1 of those cases. In one its lowest site was 1.6 eV (20%) higher.", "In 15 random cases on flat metals, two more layers with a finer k-mesh and more vacuum changed barriers by a mean of 0.01 eV (2% of their mean size) and at most 0.03 eV, and adsorption energies by a mean of 0.04 eV (1% or less of their mean size) and at most 0.14 eV. In 1 case the larger cell gave no barrier. In one more the two cells' lowest sites were unlike structures, 2.8 eV apart.", "In 11 random cases on flat metals, a wider cell changed barriers by a mean of 0.01 eV (3% of their mean size) and at most 0.07 eV, and adsorption energies by a mean of 0.04 eV (1% of their mean size) and at most 0.11 eV. In one more the two cells' lowest sites were unlike structures, 1.1 eV apart."], "meanings": "An adsorption energy is from the clean slab and the free atom, and is negative where the atom binds. A barrier for hopping is the highest saddle on the lowest route that was found from the adatom's lowest site to a copy of it, less that site's energy. A structure counts as rearranged, and not as a site, if an atom of the slab has left its place, or if the adatom lies over 2 Å below where it would touch the slab from above (by covalent radii). In an exchange the adatom takes a surface atom's place, and that atom becomes the adatom. Its barrier also counts from the lowest site.", "doubts": ["Some of these results are doubtful; see the notes after them."], "energies_eV": {"barrier for hopping, in the easiest direction": {"r²SCAN+rVV10": 1.92, "PBEsol": 2.651}, "barrier for exchange with a surface atom": {"r²SCAN+rVV10": 0.678, "PBEsol": 0.181, "RPBE": 0.054}, "adsorption energy": {"r²SCAN+rVV10": -3.975, "PBEsol": -5.331}, "energy after an exchange, from the adatom's lowest site": {"r²SCAN+rVV10": -1.357}, "adsorption energy in the rearranged structure": {"r²SCAN+rVV10": -4.052}}, "not_found": ["The barrier for hopping in the easiest direction isn't given in RPBE, as RPBE's lowest route runs below the site from which it starts, by 1.69 eV on the corrected potential, so the atom may be trapped on the way. That route's top lies 0.16 eV above the site.", "The adsorption energy isn't given in RPBE. Near r²SCAN+rVV10's site it converged to -4.59 eV, in a structure that its search didn't count as a site, and the lowest one that it did count has -2.06 eV."], "agreement_between_methods": ["The barrier for hopping spans 0.731 eV among these 2 methods, or 32% of their mean size.", "The adsorption energy spans 1.356 eV among these 2 methods, or 29% of their mean size.", "Of the easiest hop and exchange, exchange is lower in r²SCAN+rVV10 and PBEsol.", "They agree on the sign of each energy that more than one of them gives."], "rates_per_second": {"about": "At 25, 100, 250 and 400 °C, for crossing one copy of that saddle from the site that its barrier counts from, by transition-state theory with no tunnelling or recrossing. Every method takes r²SCAN+rVV10's prefactors, which treat the adatom alone, on a held slab, as a quantum harmonic oscillator. The prefactors haven't been checked against measurements, and an error of 0.1 eV in a barrier changes a rate 49-fold at 25 °C and 5.6-fold at 400 °C.", "hopping, in the easiest direction": {"prefactor": "9.0e12, 8.9e12, 8.8e12, 8.7e12 (from vibrations of 4.0, 4.6 and 5.4 THz at the site, and 3.0 and 3.8 THz across the saddle)", "r²SCAN+rVV10": "3.2e-20, 1.0e-13, 2.8e-6, 3.7e-2", "PBEsol": "1.4e-32, 1.4e-23, 2.5e-13, 1.2e-7", "fastest_over_slowest": "2.3e12, 7.5e9, 1.1e7, 3.0e5"}, "exchange with a surface atom": {"prefactor": "9.0e12, 8.9e12, 8.8e12, 8.7e12 (assumed to be that for hopping in the easiest direction, so these rates may be tenfold off or more)", "note": "The barrier is under 3 kT from 25 °C in RPBE. The motion is then no longer by separate hops, and the rate is only a scale.", "r²SCAN+rVV10": "3.1e1, 6.2e3, 2.6e6, 7.3e7", "PBEsol": "7.9e9, 3.2e10, 1.6e11, 3.8e11", "RPBE": "1.1e12, 1.7e12, 2.6e12, 3.4e12", "fastest_over_slowest": "3.5e10, 2.7e8, 1.0e6, 4.7e4"}}, "routes_in_r²SCAN+rVV10": {"barrier for hopping, in the easiest direction": "Routes of this height span the whole plane. On the corrected potential one of them has 3 moves, of 2.6, 2.6 and 1.5 Å, and advances by (-5.6, 0.0) Å.", "barrier for exchange with a surface atom": "On the corrected potential the Al atom that is pushed out ends 4.2 Å from where the adatom was."}, "sites_and_saddles_in_r²SCAN+rVV10": {"lowest site": {"nearest_neighbours_A": "1 Ru at 2.37, 2 Al at 2.57", "height_over_the_clean_slab's_outermost_atom_A": 0.98, "most_displaced_atom_of_the_slab": "Ru, by 1.00 Å, with its neighbours 1 Mo at 2.37, 2 Al at 2.42, 2 Al at 2.47 Å", "adatom's_Hirshfeld_moment_muB": 1.44, "cell's_moment_muB": 1.69, "change_in_the_work_function_eV": -0.17, "atoms_around_the_adatom_A": "Mo 0.00 0.00 0.00; Ru 0.00 -1.83 -1.52; Al 1.61 1.88 -0.69; Al -1.61 1.88 -0.69; Al 0.00 0.64 -2.66; Al -2.62 -0.81 -0.95; Al 2.62 -0.81 -0.95; Al -1.53 -3.61 -0.76; Al 1.53 -3.61 -0.76; Al -1.55 -1.66 -3.37; Al 1.55 -1.66 -3.37"}, "saddle of the hop": {"energy_over_the_lowest_site_eV": 1.92, "place": "a bridge", "nearest_neighbours_A": "2 Al at 2.59, 1 Al at 2.97, 1 Ru at 3.32", "height_over_the_clean_slab's_outermost_atom_A": 1.98, "most_displaced_atom_of_the_slab": "Al, by 0.20 Å", "adatom's_Hirshfeld_moment_muB": 3.99, "cell's_moment_muB": 4.25, "change_in_the_work_function_eV": -0.47, "adatom's_rough_share_of_the_motion_along_the_path": 0.91, "atoms_around_the_adatom_A": "Mo 0.00 0.00 0.00; Al 1.57 0.00 -2.07; Al -1.56 0.00 -2.07; Al 0.00 2.36 -1.81; Ru 0.00 -2.43 -2.25; Al -2.86 -2.45 -1.98; Al 2.86 -2.45 -1.98; Al 0.00 -0.81 -4.22"}, "saddle of the exchange": {"energy_over_the_lowest_site_eV": 0.678, "nearest_neighbours_A": "1 Ru at 2.47, 1 Al at 2.55, 1 Al at 2.59, 1 Al at 2.71", "height_over_the_clean_slab's_outermost_atom_A": 0.77, "most_displaced_atom_of_the_slab": "Al, by 1.49 Å, with its neighbours 1 Ru at 2.42, 1 Mo at 2.59 Å", "adatom's_Hirshfeld_moment_muB": 2.2, "cell's_moment_muB": 2.49, "change_in_the_work_function_eV": -0.11, "adatom's_rough_share_of_the_motion_along_the_path": 0.37, "atoms_around_the_adatom_A": "Mo 0.00 0.00 0.00; Ru 1.79 1.26 -1.16; Al -2.09 1.31 -0.67; Al -0.96 -2.41 0.02; Al -0.22 0.22 -2.69; Al 2.54 -1.38 -0.79; Al -0.15 3.31 -0.77; Al -3.19 -1.07 -0.63; Al -1.61 -2.26 -2.76; Al 1.18 -2.19 -3.11; Al 1.21 -3.82 -0.84; Al 2.67 0.14 -3.12"}, "end of the exchange": {"energy_over_the_lowest_site_eV": -1.357, "nearest_neighbours_A": "1 Al at 2.53, 1 Al at 2.57, 1 Al at 2.62, 1 Al at 2.67, 1 Al at 2.68, 1 Al at 2.73, 1 Al at 2.74, 1 Al at 2.83, 1 Ru at 3.13", "height_over_the_clean_slab's_outermost_atom_A": -0.2, "most_displaced_atom_of_the_slab": "Al, by 2.56 Å, with its neighbours 1 Ru at 2.40, 1 Mo at 2.57 Å", "place": "in the place of the atom that it pushed out", "adatom's_Hirshfeld_moment_muB": 0.0, "change_in_the_work_function_eV": -0.04, "atoms_around_the_adatom_A": "Mo 0.00 0.00 0.00; Al -1.39 -0.94 -1.89; Al -1.44 -1.55 1.45; Al 0.16 1.63 -2.05; Al -0.90 2.51 0.26; Al 1.48 -0.78 -2.09; Al 2.72 0.06 0.25; Al 1.35 -2.38 0.22; Al -2.76 0.47 0.37; Ru 1.76 2.59 -0.12; Ru -1.23 -3.19 -0.29; Al -2.64 1.68 -2.01; Al 0.28 -3.26 -2.18; Al 2.99 1.67 -2.08"}, "other site 1": {"energy_over_the_lowest_site_eV": 1.873, "place": "an fcc hollow (above no atom of the second layer)", "nearest_neighbours_A": "3 Al at 2.67", "height_over_the_clean_slab's_outermost_atom_A": 2.07, "most_displaced_atom_of_the_slab": "Al, by 0.05 Å", "adatom's_Hirshfeld_moment_muB": 4.01, "cell's_moment_muB": 4.1, "change_in_the_work_function_eV": -0.52, "atoms_around_the_adatom_A": "Mo 0.00 0.00 0.00; Al 1.47 -0.85 -2.06; Al 0.00 1.69 -2.06; Al -1.47 -0.85 -2.06; Ru 2.85 1.65 -2.39; Ru 0.00 -3.29 -2.39; Ru -2.85 1.65 -2.39"}, "rearranged structure": {"energy_over_the_lowest_site_eV": -0.077, "nearest_neighbours_A": "1 Ru at 2.34, 2 Al at 2.52, 2 Al at 2.56", "height_over_the_clean_slab's_outermost_atom_A": -0.42, "most_displaced_atom_of_the_slab": "Ru, by 1.57 Å, with its neighbours 1 Mo at 2.34, 2 Al at 2.40 Å", "adatom's_Hirshfeld_moment_muB": 0.0, "change_in_the_work_function_eV": 0.01, "atoms_around_the_adatom_A": "Mo 0.00 0.00 0.00; Ru 0.00 1.99 1.23; Al -1.55 0.11 -1.98; Al 1.55 0.11 -1.98; Al -1.55 -1.91 0.70; Al 1.55 -1.91 0.70; Al 0.00 2.43 -1.30; Al -2.64 0.91 0.46; Al 2.64 0.91 0.46; Al 0.00 -2.22 -1.76; Al -1.68 3.61 0.68; Al 1.68 3.61 0.68; Al 2.89 -2.41 -1.84; Al -2.89 -2.41 -1.84; Al 0.00 -0.72 -4.13"}}, "in_the_other_searches": {"PBEsol": {"lowest site": {"nearest_neighbours_A": "1 Ru at 2.37, 2 Al at 2.56", "size_of_the_adatom's_moment_muB": 0.28}, "saddle of the easiest hop": {"place": "0.2 Å from a bridge", "nearest_neighbours_A": "1 Al at 2.44, 1 Al at 2.45, 1 Al at 2.56", "size_of_the_adatom's_moment_muB": 2.15}}, "RPBE": {"lowest site": {"place": "an fcc hollow (above no atom of the second layer)", "nearest_neighbours_A": "3 Al at 2.58", "size_of_the_adatom's_moment_muB": 2.94}, "saddle of the easiest hop": {"nearest_neighbours_A": "1 Al at 2.49, 1 Al at 2.51, 1 Al at 2.66", "size_of_the_adatom's_moment_muB": 2.52}}}, "clean_surface": {"work_function_eV": {"r²SCAN+rVV10": 4.26, "PBEsol": 4.23, "RPBE": 4.08}, "top_layer's_d_band_centre_from_the_Fermi_level_eV": {"r²SCAN+rVV10": {"Ru": -1.17}}}, "free_atom": {"moment_muB": {"r²SCAN+rVV10": 6.0, "PBEsol": 6.0, "RPBE": 6.0}}, "notes_on_the_results": {"doubts": ["In RPBE another search's lowest site relaxed into a rearranged structure, 2.53 eV under its own. So its barriers are those of a metastable adatom.", "PBEsol converged on a lower saddle than the one given, which the search's last paths don't include, so it may have missed a lower route.", "PBEsol converged on a lower minimum than the one given, which the search's last paths don't include, so it may have missed a lower site.", "RPBE converged on a lower minimum than the one given, which the search's last paths don't include, so it may have missed a lower site.", "The search met a structure in which the atom has gone beneath the surface, or displaced or reacted with its atoms, and which is 0.08 eV lower in r²SCAN+rVV10, 2.47 eV lower in PBEsol and 4.20 eV lower in RPBE. So any barriers are those of a metastable adatom, and the barrier to that structure, which wasn't calculated, may be lower.", "The separate search in PBEsol and RPBE gave a lower barrier for exchange with a surface atom. Its saddle isn't quite r²SCAN+rVV10's, so the difference may be a missed path's, and not the functional's.", "At the lowest site one of the slab's atoms has moved by 1.0 Å, so the adatom is partly embedded or the surface has buckled under it.", "The methods give the adatom unlike spins at its lowest site, with 1.4 μB in r²SCAN+rVV10, 0.3 μB in PBEsol and 2.9 μB in RPBE."]}, "run_times": ["r²SCAN+rVV10 relaxation of a bulk metal in the DFT code (1 atoms): 7 s on 8 vCPUs (AMD EPYC).", "r²SCAN+rVV10 relaxation of a clean slab (64 atoms): 142 s on 16 vCPUs (AMD EPYC).", "search for sites and paths on the learned potential PET-MAD-S v1.6.0 (65 atoms): 507 s on 8 vCPUs (AMD EPYC).", "r²SCAN+rVV10 single points that steer the search in the DFT code, 9 runs (65 atoms): 11 to 21 s each on one H100.", "search for sites and paths on the learned potential PET-OMat-S v1.0.0, corrected to the DFT points so far, 17 runs (65 atoms): 149 to 638 s each on 8 vCPUs (AMD EPYC, Intel Xeon).", "r²SCAN+rVV10 points that settle a minimum, and its search for lower states, in the DFT code, 4 runs (65 atoms): 31 to 39 s each on one H100.", "r²SCAN+rVV10 points that settle a saddle, and its search for lower states, in the DFT code, 2 runs (65 atoms): 54 to 62 s each on one H100.", "r²SCAN+rVV10 single point of a clean slab, with the search for lower states, in the DFT code (64 atoms): 32 s on one H100.", "r²SCAN+rVV10 states of a free atom in the DFT code (1 atoms): 25 s on 8 vCPUs (AMD EPYC).", "r²SCAN+rVV10 single points for the adatom's vibrations in the DFT code, 2 runs (65 atoms): 23 to 40 s each on one H100.", "PBEsol relaxation of a bulk metal in the DFT code (1 atoms): 5 s on 8 vCPUs (AMD EPYC).", "PBEsol relaxation of a clean slab, 2 runs (64 atoms): 10 to 14 s each on one H100.", "PBEsol single point of a clean slab, with the search for lower states, in the DFT code (64 atoms): 14 s on one H100.", "PBEsol states of a free atom in the DFT code (1 atoms): 10 s on 8 vCPUs (AMD EPYC).", "PBEsol points that settle a minimum, and its search for lower states, in the DFT code, 12 runs (65 atoms): 22 to 71 s each on one H100.", "PBEsol points that settle a saddle, and its search for lower states, in the DFT code, 6 runs (65 atoms): 26 to 48 s each on one H100.", "PBEsol single points that steer the search in the DFT code, 5 runs (65 atoms): 9 to 31 s each on one H100.", "RPBE relaxation of a bulk metal in the DFT code (1 atoms): 6 s on 8 vCPUs (AMD EPYC).", "RPBE relaxation of a clean slab, 2 runs (64 atoms): 12 to 27 s each on one H100.", "RPBE single point of a clean slab, with the search for lower states, in the DFT code (64 atoms): 13 s on one H100.", "RPBE states of a free atom in the DFT code (1 atoms): 9 s on 8 vCPUs (AMD EPYC).", "RPBE points that settle a minimum, and its search for lower states, in the DFT code, 10 runs (65 atoms): 24 to 65 s each on one H100.", "RPBE points that settle a saddle, and its search for lower states, in the DFT code, 7 runs (65 atoms): 24 to 55 s each on one H100.", "RPBE single points that steer the search in the DFT code, 5 runs (65 atoms): 9 to 15 s each on one H100."]}